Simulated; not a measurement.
{"formula": "NiPt9In2", "space_group": "P4/mmm", "property": "orbital make-up of the electronic states", "method": {"name": "r²SCAN, with Löwdin's projections of the states", "program": "our DFT code", "known_error": "In our tests on 61 crystals, our DFT code and VASP agreed within 0.05 eV on a centre and 1 point on a share nine times in ten, but another choice of orbitals often changes a share by 10 to 60% of itself, and typically moves a centre by 0.1 eV, or by 0.3 for an early metal's d and 0.7 for a metal's p."}, "notes": ["Our DFT code projects the states on free atoms' orbitals, made orthogonal by Löwdin's method, and our own script averages over energy, so counts and shares are approximate.", "A shell's centre is the mean energy of the middle 80% of its filled states, over all its element's atoms, and its marks are the means around their 10% and 90% points. Its count includes its share of the bonds, so a formally empty shell has one too.", "Energies are from the Fermi level, and states are counted down to −12 eV, or −17 for In 5s and In 5p. A shell may have gaps between its marks, so its centre is a mean and needn't be a level. Weight in a distant band can pull a mark far out, and the centre too.", "Densities of states are of both spins, and are converged to about 5%, except beside narrow peaks and in dips. Those at the Fermi level are averaged over about 0.1 eV, so beside a steep edge they take in its tail.", "The rest of the states lies in shells that aren't named, such as most elements' outer s, or in no orbital, as between the atoms. Most metals' empty p shells aren't projected on, so their neighbours' counts and shares take in part of that weight.", "These states are calculated without spin–orbit coupling, which would split In 5p and Pt 5d.", "The remaining notes are on the crystal's structure and ground state.", "r²SCAN can give a metal moments that are too large, or that the real one lacks, and can choose the wrong order."], "caution": "The crystal's structure or ground state is in some doubt; see the notes after the results.", "structure": {"cell": {"a": 3.975, "c": 11.845}, "sites": [["Ni", "1a", 0, 0, 0], ["Pt", "1c", 0.5, 0.5, 0], ["Pt", "2e", 0, 0.5, 0.5], ["Pt", "2h", 0.5, 0.5, 0.3283], ["Pt", "4i", 0, 0.5, 0.156], ["In", "2g", 0, 0, 0.3285]], "relaxed_in": "r²SCAN", "starting_structure": "a calculated one from the Alexandria database"}, "values": {"filled_shells": {"Ni 3d": {"electrons_per_atom": 8.6, "centre_eV": -2.4, "lower_mark_eV": -4.5, "upper_mark_eV": -0.7}, "Pt 5d": {"electrons_per_atom": 9.0, "centre_eV": -3.29, "lower_mark_eV": -5.7, "upper_mark_eV": -1.0}, "In 5s": {"electrons_per_atom": 1.1, "centre_eV": -6.66, "lower_mark_eV": -9.3, "upper_mark_eV": -0.8}, "In 5p": {"electrons_per_atom": 2.1, "centre_eV": -4.8, "lower_mark_eV": -7.7, "upper_mark_eV": -1.7}}, "states_at_the_fermi_level_per_eV_per_atom": 0.82, "mean_states_per_eV_per_atom_in_ranges_from_the_fermi_level": {"−1.5 to 0 eV": 1.05, "−0.3 to 0 eV": 0.85, "0 to 0.3 eV": 0.75, "0 to 1.5 eV": 0.38}, "shares_at_the_fermi_level_percent": {"Pt 5d": 79, "Ni 3d": 9, "In 5s": 2, "In 5p": 2, "the rest": 8}, "states_at_the_fermi_level_per_eV_per_atom_of_its_element": {"Ni 3d": 0.84, "Pt 5d": 0.87, "In 5s": 0.11, "In 5p": 0.1}}, "ground_state": {"method": "r²SCAN", "program": "our DFT code", "energy_above_hull_meV_per_atom": 22, "magnetic_order": "antiferromagnetic"}, "notes_on_the_results": {"notes": ["Within 1.5 eV of the Fermi level the density of states, per eV and atom and averaged over about 0.1 eV, is highest (1.49) at the lower end of that range. Within 1.5 eV of the Fermi level it is lowest (0.11) at +1.20 eV.", "The remaining notes are on the crystal's structure and ground state.", "In its magnetic order, a distortion strains the crystal by up to 0.7% and shifts atoms by up to 0.02 Å, which is averaged out in the structure that is given."]}, "run_times": {"this_property": ["Our DFT code, r²SCAN single point with density of states (24 atoms, 225 k-points, 1,296-point k-mesh for the density of states, spin-polarised): 11 min on 16 vCPUs (AMD EPYC)."]}}